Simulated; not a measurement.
{"formula": "MgWNi14", "space_group": "P4/mmm", "property": "orbital make-up of the electronic states", "method": {"name": "r²SCAN, with Löwdin's projections of the states", "program": "our DFT code", "known_error": "In our tests on 61 crystals, our DFT code and VASP agreed within 0.05 eV on a centre and 1 point on a share nine times in ten, but another choice of orbitals often changes a share by 10 to 60% of itself, and typically moves a centre by 0.1 eV, or by 0.3 for an early metal's d and 0.7 for a metal's p."}, "notes": ["Our DFT code projects the states on free atoms' orbitals, made orthogonal by Löwdin's method, and our own script averages over energy, so counts and shares are approximate.", "A shell's centre is the mean energy of the middle 80% of its filled states, over all its element's atoms, and its marks are the means around their 10% and 90% points. Its count includes its share of the bonds, so a formally empty shell has one too.", "Energies are from the Fermi level, and states are counted down to −12 eV, or −17 for W 5d. A shell may have gaps between its marks, so its centre is a mean and needn't be a level. Weight in a distant band can pull a mark far out, and the centre too.", "Densities of states are of both spins, and are converged to about 5%, except beside narrow peaks and in dips. Those at the Fermi level are averaged over about 0.1 eV, so beside a steep edge they take in its tail.", "The rest of the states lies in shells that aren't named, such as most elements' outer s, or in no orbital, as between the atoms. Most metals' empty p shells aren't projected on, so their neighbours' counts and shares take in part of that weight.", "These states are calculated without spin–orbit coupling, which would split W 5d.", "The remaining notes are on the crystal's structure and ground state.", "r²SCAN can give a metal moments that are too large, or that the real one lacks, and can choose the wrong order."], "structure": {"cell": {"a": 5.005, "c": 7.065}, "sites": [["Mg", "1a", 0, 0, 0], ["W", "1c", 0.5, 0.5, 0], ["Ni", "1b", 0, 0, 0.5], ["Ni", "1d", 0.5, 0.5, 0.5], ["Ni", "2e", 0, 0.5, 0.5], ["Ni", "2f", 0, 0.5, 0], ["Ni", "8r", 0.2525, 0.2525, 0.2581]], "relaxed_in": "r²SCAN", "starting_structure": "a calculated one from the Alexandria database"}, "values": {"filled_shells": {"W 5d": {"electrons_per_atom": 5.1, "centre_eV": -3.71, "lower_mark_eV": -5.4, "upper_mark_eV": -1.0}, "Ni 3d": {"electrons_per_atom": 8.8, "centre_eV": -2.23, "lower_mark_eV": -4.2, "upper_mark_eV": -0.7}}, "states_at_the_fermi_level_per_eV_per_atom": 0.92, "mean_states_per_eV_per_atom_in_ranges_from_the_fermi_level": {"−1.5 to 0 eV": 1.73, "−0.3 to 0 eV": 0.92, "0 to 0.3 eV": 1.0, "0 to 1.5 eV": 0.67}, "shares_at_the_fermi_level_percent": {"Ni 3d": 90, "W 5d": 4, "the rest": 6}, "states_at_the_fermi_level_per_eV_per_atom_of_its_element": {"W 5d": 0.61, "Ni 3d": 0.95}}, "ground_state": {"method": "r²SCAN", "program": "our DFT code", "energy_above_hull_meV_per_atom": 36, "magnetic_order": "ferromagnetic"}, "notes_on_the_results": {"notes": ["Within 1.5 eV of the Fermi level the density of states, per eV and atom and averaged over about 0.1 eV, is highest (2.79) at the lower end of that range. Within 1.5 eV of the Fermi level it is lowest (0.42) at the upper end of that range."]}, "run_times": {"this_property": ["Our DFT code, r²SCAN single point with density of states (16 atoms, 245 k-points, 1,690-point k-mesh for the density of states, spin-polarised): 96 s on 16 vCPUs (Intel Xeon)."]}}